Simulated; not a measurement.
{"material": "amorphous Al₀.₈Ca₀.₂O₀.₈₅N₀.₃₇ on 4H-SiC", "family": "amorphous insulators on GaN and silicon carbide", "design": {"channel": "4H-SiC", "host": "Al", "guest": "Ca", "share": 0.2, "nitrogen": 0.3}, "what": "one cell of amorphous Al₀.₈Ca₀.₂O₀.₈₅N₀.₃₇", "formula": "Al44Ca11N20O47", "method": "Quenched from the melt with the learned potential PET-MAD, which also gave the vibrations, and relaxed with its cell in r²SCAN (our DFT code). The gap with vibrations is from one snapshot, so its difference from the gap at rest is noisy. A gap is at Γ. It passes over one filled level for every 20 anions, and up to as many empty ones that are spread over fewer than ten atoms. The optical permittivity is from r²SCAN in VASP.", "check_against_measurements": {"summary": "Barriers for holes were compared with 18 photoemission values from three groups, mostly of simple oxides on GaN. A change of insulator within one group's values was 0.63 eV off, against 1.03 eV for predicting no change, but among the metal oxides alone it was hardly better than predicting no change. Barriers for electrons failed the same check (1.6 eV off, no better than no change), and oxynitrides, the interface's own dipole and the other properties are unchecked.", "properties": {"barrier for holes": {"bar": "missed, with an error in a change of 0.63 eV, where 0.5 was allowed and predicting no change gives 1.03", "least_change_taken_as_resolved": "0.65 eV"}}, "failed": {"barrier for electrons": "an error in a change of 1.63 eV, against a bar of 0.50 and 1.60 for predicting no change"}}, "known_limit": "Against 12 measured cases on GaN and SiC, ten of this method's conduction edges were within about 0.8 eV, as often high as low. MgO's was about 3 eV too low, and that of an oxide of Al and Ti 1.5 eV too high. So a change in the barrier for electrons between insulators was no better than predicting none.", "caveats": ["By our own rule, a cell is partly crystallised if its cations' strongest Bragg peak is over half a perfect crystal's. Glassy ones have 0.15 to 0.4 of it, and some lie between.", "The hybrid's gaps of these glasses can miss those of real films by about 2 eV either way. Silica's is 9.9 eV against a measured 8.9 (Afanas'ev and Stesmans, 2000), and MgO's barriers on GaN are 2.3 eV for holes and 0.1 for electrons, against a measured 1.2 and 2.8 (Supardan and colleagues, 2019)."], "quench_ps": 13.8, "partly_crystallised": false, "gap_ev": {"r2scan": 3.077, "hse06": 3.929, "dielectric_dependent_pbe0": 5.186, "dielectric_dependent_pbe0_with_vibrations": 4.877}, "cations": {"Al": {"anions_around": 4.114, "median_bond_angstrom": 1.821}, "Ca": {"anions_around": 5.455, "median_bond_angstrom": 2.415}}, "largest_force_left_ev_angstrom": 0.055, "structure_from_learned_potential": {"lattice_angstrom": [[11.539, 0.0, 0.0], [0.0, 11.539, 0.0], [0.0, 0.0, 11.539]], "sites_fractional": [["Al", 0.4535, 0.6621, 0.3612], ["Al", 0.0647, 0.177, 0.0069], ["O", 0.4712, 0.5705, 0.494], ["Al", 0.8339, 0.6885, 0.1364], ["N", 0.1993, 0.2848, 0.7088], ["O", 0.8832, 0.4193, 0.8481], ["N", 0.908, 0.899, 0.8846], ["Al", 0.3603, 0.6225, 0.7932], ["Al", 0.9032, 0.1057, 0.6004], ["N", 0.7816, 0.1628, 0.8948], ["Al", 0.0147, 0.4964, 0.8089], ["N", 0.6999, 0.9625, 0.0357], ["Al", 0.7925, 0.1064, 0.0524], ["N", 0.2292, 0.4618, 0.5277], ["N", 0.6885, 0.7282, 0.1979], ["N", 0.6752, 0.8739, 0.8171], ["Al", 0.0707, 0.53, 0.5257], ["Ca", 0.8174, 0.432, 0.6254], ["N", 0.8739, 0.7698, 0.6627], ["Al", 0.7071, 0.7418, 0.356], ["O", 0.9121, 0.5667, 0.4986], ["O", 0.6989, 0.9678, 0.2906], ["O", 0.3661, 0.1861, 0.1158], ["O", 0.5536, 0.6049, 0.0156], ["Ca", 0.8876, 0.3869, 0.1543], ["Al", 0.8116, 0.0126, 0.831], ["O", 0.6277, 0.3108, 0.7493], ["O", 0.0368, 0.3071, 0.4832], ["Al", 0.2885, 0.3244, 0.5873], ["O", 0.8981, 0.2516, 0.6739], ["O", 0.0822, 0.7512, 0.2999], ["Al", 0.1777, 0.7717, 0.4206], ["Al", 0.2402, 0.247, 0.1777], ["Ca", 0.6708, 0.1596, 0.3227], ["O", 0.1673, 0.1246, 0.2328], ["Al", 0.625, 0.3304, 0.1226], ["O", 0.0357, 0.2213, 0.8651], ["N", 0.1206, 0.5792, 0.0978], ["Al", 0.8918, 0.2657, 0.8302], ["Al", 0.1867, 0.7696, 0.6336], ["O", 0.4796, 0.5696, 0.2399], ["O", 0.4331, 0.9211, 0.9191], ["O", 0.52, 0.3336, 0.2345], ["Al", 0.783, 0.9648, 0.4223], ["O", 0.7938, 0.6888, 0.9854], ["Al", 0.1856, 0.4423, 0.0456], ["O", 0.0224, 0.6547, 0.8461], ["Al", 0.0588, 0.2666, 0.6345], ["O", 0.6294, 0.7417, 0.6275], ["O", 0.1758, 0.0791, 0.9642], ["N", 0.3088, 0.6942, 0.3978], ["N", 0.2118, 0.8985, 0.5285], ["Ca", 0.035, 0.9219, 0.0254], ["Al", 0.9582, 0.8431, 0.2887], ["O", 0.2741, 0.6848, 0.9038], ["Al", 0.906, 0.2601, 0.4103], ["O", 0.4928, 0.6894, 0.8147], ["O", 0.7287, 0.2189, 0.1401], ["O", 0.001, 0.9868, 0.3112], ["Al", 0.7446, 0.8563, 0.6532], ["Al", 0.6121, 0.5915, 0.1504], ["Al", 0.4114, 0.0054, 0.7863], ["O", 0.3009, 0.6684, 0.6597], ["Al", 0.4031, 0.437, 0.2045], ["N", 0.5394, 0.094, 0.8248], ["Al", 0.0578, 0.6005, 0.2426], ["Al", 0.2029, 0.1659, 0.8261], ["O", 0.2684, 0.0462, 0.7497], ["O", 0.1234, 0.3011, 0.0853], ["Ca", 0.345, 0.0061, 0.0815], ["O", 0.681, 0.9369, 0.5348], ["N", 0.1535, 0.4697, 0.8873], ["O", 0.5294, 0.1112, 0.4461], ["O", 0.8078, 0.3766, 0.4035], ["N", 0.8291, 0.1231, 0.459], ["O", 0.9205, 0.816, 0.1435], ["N", 0.0589, 0.0988, 0.6176], ["O", 0.6297, 0.5096, 0.6566], ["O", 0.3943, 0.4688, 0.7723], ["O", 0.8086, 0.0226, 0.6834], ["Ca", 0.6216, 0.1151, 0.6179], ["Al", 0.5846, 0.9702, 0.9177], ["N", 0.8501, 0.8122, 0.4055], ["Al", 0.972, 0.7924, 0.7809], ["Al", 0.6076, 0.6142, 0.5473], ["Al", 0.6245, 0.2168, 0.8666], ["O", 0.3184, 0.2576, 0.8867], ["O", 0.0876, 0.4946, 0.3553], ["Al", 0.4034, 0.289, 0.0081], ["Al", 0.833, 0.5258, 0.3742], ["O", 0.4589, 0.9121, 0.6756], ["O", 0.4418, 0.3227, 0.5905], ["O", 0.114, 0.853, 0.7418], ["O", 0.558, 0.2928, 0.9875], ["O", 0.0195, 0.4584, 0.6616], ["Ca", 0.6673, 0.5855, 0.871], ["O", 0.6978, 0.4618, 0.1352], ["Ca", 0.1515, 0.0704, 0.43], ["Ca", 0.4269, 0.7394, 0.017], ["Al", 0.5462, 0.8048, 0.7381], ["Al", 0.9298, 0.7224, 0.5264], ["O", 0.4833, 0.8877, 0.1523], ["N", 0.9504, 0.0984, 0.0804], ["Al", 0.2645, 0.3861, 0.8142], ["N", 0.091, 0.6907, 0.5364], ["Al", 0.1751, 0.3732, 0.4024], ["O", 0.252, 0.239, 0.4632], ["Al", 0.5218, 0.4037, 0.6898], ["Al", 0.7764, 0.8345, 0.9481], ["Al", 0.6348, 0.8873, 0.1726], ["Al", 0.0099, 0.1112, 0.2254], ["N", 0.3412, 0.4204, 0.064], ["N", 0.8956, 0.5765, 0.2353], ["O", 0.9598, 0.2453, 0.2719], ["O", 0.7047, 0.5999, 0.4252], ["O", 0.5594, 0.7658, 0.3929], ["Al", 0.3176, 0.5919, 0.5206], ["Ca", 0.4783, 0.9194, 0.4759], ["O", 0.2813, 0.3595, 0.2813], ["Al", 0.1416, 0.6236, 0.9451], ["Al", 0.1555, 0.9825, 0.658], ["Ca", 0.4333, 0.2626, 0.4013]]}, "structure_after_r2scan": {"lattice_angstrom": [[11.361, -0.06, -0.08], [-0.06, 11.179, -0.037], [-0.08, -0.037, 12.05]], "sites_fractional": [["Al", 0.4512, 0.66, 0.3575], ["Al", 0.0664, 0.1776, 0.0073], ["O", 0.4655, 0.5607, 0.48], ["Al", 0.8325, 0.6873, 0.1369], ["N", 0.194, 0.2902, 0.7109], ["O", 0.8794, 0.4251, 0.8514], ["N", 0.9056, 0.8979, 0.8805], ["Al", 0.3566, 0.6345, 0.7863], ["Al", 0.8932, 0.1104, 0.6014], ["N", 0.7804, 0.1624, 0.8972], ["Al", 0.0147, 0.5011, 0.819], ["N", 0.6964, 0.9584, 0.0332], ["Al", 0.7945, 0.1025, 0.0502], ["N", 0.2259, 0.4647, 0.521], ["N", 0.6871, 0.7285, 0.1984], ["N", 0.6746, 0.8797, 0.8162], ["Al", 0.0654, 0.5163, 0.5389], ["Ca", 0.8169, 0.4532, 0.6471], ["N", 0.8736, 0.7605, 0.6567], ["Al", 0.7072, 0.7414, 0.35], ["O", 0.9115, 0.5536, 0.4939], ["O", 0.699, 0.9669, 0.2893], ["O", 0.3772, 0.1776, 0.1058], ["O", 0.5419, 0.5982, 0.0226], ["Ca", 0.9125, 0.3705, 0.1817], ["Al", 0.8027, 0.0092, 0.8247], ["O", 0.6239, 0.3569, 0.7904], ["O", 0.0193, 0.3361, 0.5024], ["Al", 0.2822, 0.3253, 0.5907], ["O", 0.8898, 0.2559, 0.6834], ["O", 0.0882, 0.7495, 0.3004], ["Al", 0.1745, 0.7754, 0.4219], ["Al", 0.254, 0.2477, 0.1693], ["Ca", 0.6655, 0.1642, 0.3224], ["O", 0.1862, 0.1099, 0.2126], ["Al", 0.6334, 0.3251, 0.127], ["O", 0.0355, 0.223, 0.8697], ["N", 0.1271, 0.5954, 0.0917], ["Al", 0.8899, 0.2665, 0.8337], ["Al", 0.1817, 0.7729, 0.6265], ["O", 0.4796, 0.5661, 0.2429], ["O", 0.4295, 0.9315, 0.9176], ["O", 0.5345, 0.3263, 0.2396], ["Al", 0.7804, 0.9653, 0.4203], ["O", 0.7905, 0.6841, 0.992], ["Al", 0.1863, 0.4479, 0.0482], ["O", 0.0209, 0.6611, 0.85], ["Al", 0.0501, 0.2756, 0.6401], ["O", 0.6218, 0.7379, 0.6245], ["O", 0.1737, 0.0762, 0.9596], ["N", 0.316, 0.7135, 0.4058], ["N", 0.2079, 0.9052, 0.5288], ["Ca", 0.0319, 0.9151, 0.0214], ["Al", 0.9592, 0.8379, 0.2877], ["O", 0.2707, 0.6969, 0.8924], ["Al", 0.9134, 0.2597, 0.4123], ["O", 0.4929, 0.6928, 0.8177], ["O", 0.7383, 0.2134, 0.144], ["O", 0.0092, 0.983, 0.3101], ["Al", 0.7446, 0.8521, 0.6435], ["Al", 0.6055, 0.5931, 0.1511], ["Al", 0.408, 0.0109, 0.7877], ["O", 0.3031, 0.6762, 0.6535], ["Al", 0.4122, 0.4258, 0.2098], ["N", 0.5395, 0.1046, 0.8198], ["Al", 0.0648, 0.6014, 0.233], ["Al", 0.1965, 0.1676, 0.8285], ["O", 0.263, 0.0501, 0.7489], ["O", 0.1204, 0.3036, 0.0897], ["Ca", 0.3328, 0.9968, 0.0867], ["O", 0.6824, 0.932, 0.5292], ["N", 0.1543, 0.4719, 0.8952], ["O", 0.5225, 0.1084, 0.4461], ["O", 0.8154, 0.3654, 0.3563], ["N", 0.828, 0.126, 0.461], ["O", 0.922, 0.8182, 0.1466], ["N", 0.0515, 0.1065, 0.6122], ["O", 0.6263, 0.4967, 0.6253], ["O", 0.3869, 0.4771, 0.7681], ["O", 0.8025, 0.0209, 0.6822], ["Ca", 0.6037, 0.0955, 0.6158], ["Al", 0.5825, 0.9781, 0.9153], ["N", 0.8529, 0.8105, 0.4038], ["Al", 0.9689, 0.794, 0.7759], ["Al", 0.6048, 0.6137, 0.5309], ["Al", 0.6249, 0.2276, 0.8709], ["O", 0.316, 0.2629, 0.8876], ["O", 0.0991, 0.4759, 0.3164], ["Al", 0.4057, 0.2854, 0.0055], ["Al", 0.836, 0.5225, 0.3656], ["O", 0.4626, 0.9196, 0.6781], ["O", 0.4386, 0.3152, 0.6068], ["O", 0.1084, 0.8565, 0.7294], ["O", 0.563, 0.293, 0.9962], ["O", 0.0207, 0.4698, 0.6769], ["Ca", 0.6794, 0.5258, 0.9216], ["O", 0.6998, 0.4656, 0.1219], ["Ca", 0.1424, 0.0753, 0.4298], ["Ca", 0.4284, 0.7439, 0.0043], ["Al", 0.5496, 0.8035, 0.7377], ["Al", 0.9287, 0.7181, 0.5218], ["O", 0.4804, 0.8812, 0.1468], ["N", 0.954, 0.101, 0.086], ["Al", 0.2616, 0.3905, 0.8147], ["N", 0.0911, 0.6854, 0.5302], ["Al", 0.1844, 0.3754, 0.3925], ["O", 0.247, 0.2417, 0.4666], ["Al", 0.5186, 0.4126, 0.6955], ["Al", 0.7715, 0.8292, 0.9428], ["Al", 0.6336, 0.8882, 0.1691], ["Al", 0.0283, 0.1029, 0.2217], ["N", 0.3367, 0.4061, 0.0801], ["N", 0.8999, 0.5796, 0.2347], ["O", 0.0064, 0.2305, 0.302], ["O", 0.7063, 0.595, 0.416], ["O", 0.5619, 0.7613, 0.3978], ["Al", 0.3164, 0.5993, 0.5171], ["Ca", 0.4519, 0.9057, 0.4801], ["O", 0.2998, 0.3457, 0.2878], ["Al", 0.1436, 0.6319, 0.9445], ["Al", 0.1521, 0.9911, 0.6527], ["Ca", 0.4409, 0.2763, 0.4185]]}, "run_times": ["r²SCAN and HSE06 on the channel's crystal in our DFT code (8 atoms): 8 s on 16 vCPUs (Intel Xeon).", "melt, quench and vibrations of the glass with PET-MAD, 6 runs (122 atoms): 1,854 to 3,709 s each on 4 vCPUs (AMD EPYC).", "r²SCAN relaxation of the glass in our DFT code, 6 runs (122 atoms): 168 to 503 s each on 16 vCPUs (AMD EPYC, Intel Xeon).", "levels of the glass in our DFT code, once with HSE06 and twice with dielectric-dependent PBE0, 6 runs (122 atoms): 201 to 718 s each on 16 vCPUs (Intel Xeon).", "melt and quench of the insulator on the channel with PET-MAD, 10 runs (298 atoms): 1,309 to 1,564 s each on 16 vCPUs (AMD EPYC).", "r²SCAN relaxation of the stack in our DFT code, 10 runs (394 atoms): 174 to 1,010 s each on 16 vCPUs (AMD EPYC, Intel Xeon)."]}